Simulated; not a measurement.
{"formula": "CoSiF6·6H2O", "space_group": "P-1", "property": "orbital make-up of the electronic states", "method": {"name": "r²SCAN+U+rVV10 (U = 2.3 eV on Co), with Löwdin's projections of the states", "program": "our DFT code", "known_error": "In our tests on eleven compounds of Cr to Ni, VASP's U, which acts on other orbitals than our DFT code's, gave the d states 1 to 9 points more of the valence edge, in one made the lowest empty state another band's, and moved the d states' centre up by up to 0.4 eV and the anion's p down by up to 0.6 in the five where those were compared, while another choice of orbitals often changes a share by 10 to 60% of itself."}, "notes": ["Our DFT code projects the states on free atoms' orbitals, made orthogonal by Löwdin's method, and our own script averages over energy, so counts and shares are approximate.", "A shell's centre is the mean energy of the middle 80% of its filled states, over all its element's atoms, and its marks are the means around their 10% and 90% points. Its count includes its share of the bonds, so a formally empty shell has one too.", "What a shell has below the lowest energy that is counted, as in the 2s bands of N, O and F, is left out, so its count can be short.", "Energies are from the valence-band top, and states are counted down to −12 eV. A shell may have gaps between its marks, so its centre is a mean and needn't be a level. Weight in a distant band can pull a mark far out, and the centre too.", "The U lowers the filled states of the shell that it acts on and raises the empty ones, so these figures depend on its size.", "The shares of the highest filled and the lowest empty state are means over any states that are degenerate with them. Those within 0.3 eV can differ, since a flatter band nearby can outweigh that state.", "The rest of the states lies in shells that aren't named, such as most elements' outer s, or in no orbital, as between the atoms. Most metals' empty p shells aren't projected on, so their neighbours' counts and shares take in part of that weight.", "The remaining notes are on the crystal's structure and ground state.", "In our tests on oxides, the gap in r²SCAN with a U missed measured ones by 0.5 eV on average, and was about as often too wide as too narrow.", "r²SCAN+U+rVV10 can choose the wrong magnetic order, or give one to a crystal that really has none.", "With a U, an order of the d orbitals can distort a crystal far more than it really does."], "caution": "The crystal's structure or ground state is in some doubt; see the notes after the results.", "structure": {"cell": {"a": 6.084, "b": 6.104, "c": 6.195, "alpha": 96.16, "beta": 96.8, "gamma": 95.95}, "sites": [["Co", "1a", 0, 0, 0], ["H", "2i", 0.0637, 0.42, 0.1862], ["H", "2i", 0.1702, 0.6834, 0.7629], ["H", "2i", 0.1899, 0.0645, 0.4162], ["H", "2i", 0.2263, 0.8237, 0.3183], ["H", "2i", 0.3157, 0.2312, 0.8227], ["H", "2i", 0.4193, 0.202, 0.0626], ["Si", "1h", 0.5, 0.5, 0.5], ["O", "2i", 0.0653, 0.687, 0.8695], ["O", "2i", 0.1259, 0.9373, 0.3117], ["O", "2i", 0.3115, 0.1362, 0.9387], ["F", "2i", 0.2772, 0.342, 0.5654], ["F", "2i", 0.3406, 0.5677, 0.279], ["F", "2i", 0.4317, 0.7225, 0.6548]], "relaxed_in": "r²SCAN+U+rVV10 (U = 2.3 eV on Co)", "starting_structure": "a calculated one from the Materials Project"}, "values": {"filled_shells": {"Co 3d": {"electrons_per_atom": 7.2, "centre_eV": -1.91, "lower_mark_eV": -5.2, "upper_mark_eV": -0.1}, "H 1s": {"electrons_per_atom": 0.3, "centre_eV": -7.84, "lower_mark_eV": -8.5, "upper_mark_eV": -5.1}, "Si 3p": {"electrons_per_atom": 0.6, "centre_eV": -6.6, "lower_mark_eV": -7.2, "upper_mark_eV": -5.9}, "O 2p": {"electrons_per_atom": 5.1, "centre_eV": -4.67, "lower_mark_eV": -8.3, "upper_mark_eV": -1.8}, "F 2p": {"electrons_per_atom": 5.6, "centre_eV": -4.58, "lower_mark_eV": -7.2, "upper_mark_eV": -3.0}}, "shares_within_0.3_eV_of_the_valence_band_top_percent": {"Co 3d": 88, "O 2p": 10, "H 1s": 1, "the rest": 1}, "shares_within_0.3_eV_of_the_conduction_band_bottom_percent": {"Co 3d": 96, "O 2p": 2, "H 1s": 1, "the rest": 1}, "shares_of_the_highest_filled_state_percent": {"Co 3d": 84, "O 2p": 15, "H 1s": 1, "the rest": 1}, "shares_of_the_lowest_empty_state_percent": {"Co 3d": 96, "O 2p": 2, "H 1s": 1, "the rest": 1}, "other_spins_edge_below_the_valence_band_top_eV": 0.5, "other_spins_edge_above_the_conduction_band_bottom_eV": 0.73, "top_and_bottom_have_opposite_spins": false}, "ground_state": {"method": "r²SCAN+U+rVV10", "program": "our DFT code", "energy_above_hull_meV_per_atom": 0, "magnetic_order": "ferromagnetic", "kind_of_order_is_decided_in_this_method": false}, "notes_on_the_results": {"notes": ["The remaining notes are on the crystal's structure and ground state.", "The crystal's relaxation moved far from the starting structure.", "The crystal's relaxation began in space group R-3 with 26 atoms in the primitive cell, and didn't keep that symmetry.", "The magnetic order is undecided, since the lowest states are too close to rank with confidence.", "The electrons with a U may settle in several states, and this is the lowest that a search found in this cell."]}, "run_times": {"this_property": ["Our DFT code, r²SCAN+U+rVV10 single point with density of states (26 atoms, 80 k-points, 810-point k-mesh for the density of states, spin-polarised): 96 s on 16 vCPUs (AMD EPYC)."]}}